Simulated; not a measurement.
{"formula": "Sr3Fe2O7", "space_group": "I4/mmm", "property": "shifts of the vibrations at Γ with pressure", "method": {"name": "harmonic modes at Γ, from force constants by displacements in r²SCAN+U, in cells with 2% less and more volume, with the shape and atoms relaxed, in the same magnetic order", "program": "The DFT code, with our own scripts for the modes and their slopes", "known_error": "In our only test on a metal, Sb, the slope was nearly twice the measured one, while in 14 insulators without moments, half of 62 measured slopes, all under 10 cm⁻¹ per GPa, were met within 0.4."}, "notes": ["A Grüneisen parameter is −d ln ν/d ln V, and a slope is that times the frequency over the bulk modulus, both at zero pressure and 0 K.", "In our tests, two codes' Grüneisen parameters differed by up to 0.15 for lines above 170 cm⁻¹, and mostly by up to 0.4 for those from 90 to 150, and none under 90 was compared. For a line near 90 cm⁻¹ that pressure softens fast, they were −5.9 and −4.4.", "In our tests on 20 non-magnetic metals in r²SCAN, 1.5 times the k-points along each axis changed the highest line's Grüneisen parameter by 3% or less in 18, and by 10 and 14% in the other two.", "The k-points can move a metal's low modes far: in our tests a denser mesh raised one by half in one metal, and made a large imaginary one real in another.", "The remaining notes are on the crystal's structure and ground state.", "r²SCAN+U can choose the wrong magnetic order, or give one to a crystal that really has none."], "caution": "Some of these results are doubtful; see the notes after them.", "structure": {"cell": {"a": 3.847, "c": 20.171}, "sites": [["Sr", "2a", 0, 0, 0], ["Sr", "4e", 0, 0, 0.1833], ["Fe", "4e", 0, 0, 0.4031], ["O", "2b", 0, 0, 0.5], ["O", "4e", 0, 0, 0.307], ["O", "8g", 0, 0.5, 0.0955]], "relaxed_in": "r²SCAN+U (U = 2.5 eV on Fe)", "starting_structure": "a calculated one from the Materials Project"}, "values": {"highest_mode_slope_cm-1_per_GPa": 8.1, "highest_mode_gruneisen_parameter": 2.03, "least_gruneisen_parameter_of_modes_from_50_cm-1": 1.0, "modes": [{"frequency_cm-1": 98, "symmetry": "Eg", "allowed_in": "Raman", "gruneisen_parameter": 1.0, "slope_cm-1_per_GPa": 0.7, "kinetic_energy_and_motion": "Sr 70%, Fe 18%"}, {"frequency_cm-1": 113, "symmetry": "Eu", "allowed_in": "infrared", "gruneisen_parameter": 2.3, "slope_cm-1_per_GPa": 1.9, "kinetic_energy_and_motion": "Sr 99%"}, {"frequency_cm-1": 165, "symmetry": "A2u", "allowed_in": "infrared", "gruneisen_parameter": 1.8, "slope_cm-1_per_GPa": 2.1, "kinetic_energy_and_motion": "Sr 93%"}, {"frequency_cm-1": 170, "symmetry": "Eu", "allowed_in": "infrared", "gruneisen_parameter": 2.31, "slope_cm-1_per_GPa": 2.9, "kinetic_energy_and_motion": "Sr 46%, O 28%, Fe 26%"}, {"frequency_cm-1": 173, "symmetry": "A1g", "allowed_in": "Raman", "gruneisen_parameter": 3.03, "slope_cm-1_per_GPa": 3.8, "kinetic_energy_and_motion": "Sr 82%"}, {"frequency_cm-1": 178, "symmetry": "Eg", "allowed_in": "Raman", "gruneisen_parameter": 2.0, "slope_cm-1_per_GPa": 2.6, "kinetic_energy_and_motion": "Fe 42%, Sr 29%, O 29%"}, {"frequency_cm-1": 197, "symmetry": "A2u", "allowed_in": "infrared", "gruneisen_parameter": 2.32, "slope_cm-1_per_GPa": 3.3, "kinetic_energy_and_motion": "Sr 46%, O 28%, Fe 26%"}, {"frequency_cm-1": 237, "symmetry": "A1g", "allowed_in": "Raman", "gruneisen_parameter": 1.6, "slope_cm-1_per_GPa": 2.7, "kinetic_energy_and_motion": "Fe 60%, O 24%, Sr 16%"}, {"frequency_cm-1": 260, "symmetry": "Eu", "allowed_in": "infrared", "gruneisen_parameter": 1.28, "slope_cm-1_per_GPa": 2.4, "kinetic_energy_and_motion": "O 85%"}, {"frequency_cm-1": 274, "symmetry": "Eg", "allowed_in": "Raman", "gruneisen_parameter": 1.3, "slope_cm-1_per_GPa": 2.6, "kinetic_energy_and_motion": "O 85%"}, {"frequency_cm-1": 291, "symmetry": "Eu", "allowed_in": "infrared", "gruneisen_parameter": 1.7, "slope_cm-1_per_GPa": 3.6, "kinetic_energy_and_motion": "O 89%"}, {"frequency_cm-1": 297, "symmetry": "A2u", "allowed_in": "infrared", "gruneisen_parameter": 2.42, "slope_cm-1_per_GPa": 5.2, "kinetic_energy_and_motion": "O 68%, Fe 27%; stretches Fe–O"}, {"frequency_cm-1": 301, "symmetry": "Eu", "allowed_in": "infrared", "gruneisen_parameter": 1.85, "slope_cm-1_per_GPa": 4.0, "kinetic_energy_and_motion": "O 75%, Fe 24%"}, {"frequency_cm-1": 303, "symmetry": "B2u", "allowed_in": "neither Raman nor infrared", "gruneisen_parameter": 1.06, "slope_cm-1_per_GPa": 2.3, "kinetic_energy_and_motion": "O 100%"}, {"frequency_cm-1": 305, "symmetry": "Eg", "allowed_in": "Raman", "gruneisen_parameter": 1.92, "slope_cm-1_per_GPa": 4.2, "kinetic_energy_and_motion": "O 76%, Fe 24%"}, {"frequency_cm-1": 316, "symmetry": "B1g", "allowed_in": "Raman", "gruneisen_parameter": 1.14, "slope_cm-1_per_GPa": 2.6, "kinetic_energy_and_motion": "O 100%"}, {"frequency_cm-1": 374, "symmetry": "A2u", "allowed_in": "infrared", "gruneisen_parameter": 1.54, "slope_cm-1_per_GPa": 4.2, "kinetic_energy_and_motion": "O 76%, Fe 22%; stretches Fe–O"}, {"frequency_cm-1": 426, "symmetry": "A1g", "allowed_in": "Raman", "gruneisen_parameter": 1.1, "slope_cm-1_per_GPa": 3.4, "kinetic_energy_and_motion": "O 82%, Fe 17%"}, {"frequency_cm-1": 490, "symmetry": "A2u", "allowed_in": "infrared", "gruneisen_parameter": 1.65, "slope_cm-1_per_GPa": 5.8, "kinetic_energy_and_motion": "O 100%; stretches Fe–O"}, {"frequency_cm-1": 544, "symmetry": "Eg", "allowed_in": "Raman", "gruneisen_parameter": 2.1, "slope_cm-1_per_GPa": 8.2, "kinetic_energy_and_motion": "O 98%; stretches Fe–O"}, {"frequency_cm-1": 551, "symmetry": "A1g", "allowed_in": "Raman", "gruneisen_parameter": 1.36, "slope_cm-1_per_GPa": 5.4, "kinetic_energy_and_motion": "O 84%, Fe 16%; stretches Fe–O"}, {"frequency_cm-1": 552, "symmetry": "Eu", "allowed_in": "infrared", "gruneisen_parameter": 2.03, "slope_cm-1_per_GPa": 8.1, "kinetic_energy_and_motion": "O 98%; stretches Fe–O"}], "bulk_modulus_GPa": 138, "percent_change_of_axes_for_1_percent_of_volume": {"a": 0.34, "c": 0.32}}, "ground_state": {"method": "r²SCAN+U", "program": "dft", "energy_above_hull_meV_per_atom": 0, "magnetic_order": "ferromagnetic", "kind_of_order_is_decided_in_this_method": false}, "notes_on_the_results": {"notes": ["If it's really a metal, free electrons largely hide the infrared lines.", "A separate calculation of its harmonic spectrum, by frozen waves, found no imaginary mode at its own wavevectors.", "The remaining notes are on the crystal's structure and ground state.", "The magnetic order is undecided, since the lowest states are too close to rank with confidence.", "The Fe ions lie on a symmetry axis and, by a rough count from the net moment, may have their d level partly filled, and no run started from a Jahn–Teller distortion that alternates from ion to ion. So r²SCAN+U could have missed a gap that needs such a distortion, or an order of the orbitals or charges.", "The crystal comes out as a metal with its U, which suits insulators: a U favours moments, and an order of charges or orbitals that would open a gap can be missed."]}, "run_times": {"this_property": ["r²SCAN+U relaxation in a fixed cell, 5 runs (12 atoms, 675 k-points, spin-polarised): from 23 s to 30 s (both of those: 4 steps) on 16 vCPUs (AMD EPYC), summing to 2.2 min.", "r²SCAN+U finite-difference Γ-point phonons with their ground state, 3 runs (12 atoms, 675 k-points, spin-polarised): 9.4 to 10 min each on 16 vCPUs (AMD EPYC), summing to 29 min.", "Together these used 8.4 vCPU-hours."]}}